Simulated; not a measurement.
{"formula": "Pd8Bi2Se", "space_group": "C2/m", "property": "orbital make-up of the electronic states", "method": {"name": "r²SCAN, with Löwdin's projections of the states", "program": "our DFT code", "known_error": "In our tests on 61 crystals, our DFT code and VASP agreed within 0.05 eV on a centre and 1 point on a share nine times in ten, but another choice of orbitals often changes a share by 10 to 60% of itself, and typically moves a centre by 0.1 eV, or by 0.3 for an early metal's d and 0.7 for a metal's p."}, "notes": ["Our DFT code projects the states on free atoms' orbitals, made orthogonal by Löwdin's method, and our own script averages over energy, so counts and shares are approximate.", "A shell's centre is the mean energy of the middle 80% of its filled states, over all its element's atoms, and its marks are the means around their 10% and 90% points. Its count includes its share of the bonds, so a formally empty shell has one too.", "Energies are from the Fermi level, and states are counted down to −12 eV, or −17 for Bi 6s, Bi 6p and Se 4p. A shell may have gaps between its marks, so its centre is a mean and needn't be a level. Weight in a distant band can pull a mark far out, and the centre too.", "Densities of states are of both spins, and are converged to about 5%, except beside narrow peaks and in dips. Those at the Fermi level are averaged over about 0.1 eV, so beside a steep edge they take in its tail.", "The rest of the states lies in shells that aren't named, such as most elements' outer s, or in no orbital, as between the atoms. Most metals' empty p shells aren't projected on, so their neighbours' counts and shares take in part of that weight.", "These states are calculated without spin–orbit coupling, which would split Bi 6p and Se 4p."], "values": {"filled_shells": {"Pd 4d": {"electrons_per_atom": 9.4, "centre_eV": -2.65, "lower_mark_eV": -4.6, "upper_mark_eV": -1.0}, "Bi 6s": {"electrons_per_atom": 1.8, "centre_eV": -11.19, "lower_mark_eV": -12.5, "upper_mark_eV": -3.2}, "Bi 6p": {"electrons_per_atom": 3.0, "centre_eV": -4.0, "lower_mark_eV": -5.8, "upper_mark_eV": -0.8}, "Se 4p": {"electrons_per_atom": 4.2, "centre_eV": -5.61, "lower_mark_eV": -6.7, "upper_mark_eV": -1.2}}, "states_at_the_fermi_level_per_eV_per_atom": 0.4, "mean_states_per_eV_per_atom_in_ranges_from_the_fermi_level": {"−1.5 to 0 eV": 1.08, "−0.3 to 0 eV": 0.5, "0 to 0.3 eV": 0.38, "0 to 1.5 eV": 0.38}, "shares_at_the_fermi_level_percent": {"Pd 4d": 57, "Bi 6p": 17, "Se 4p": 9, "Bi 6s": 3, "the rest": 14}, "states_at_the_fermi_level_per_eV_per_atom_of_its_element": {"Pd 4d": 0.31, "Bi 6s": 0.068, "Bi 6p": 0.38, "Se 4p": 0.4}}, "structure": {"cell": {"a": 14.985, "b": 4.501, "c": 5.746, "beta": 101.18}, "sites": [["Pd", "4i", 0.0852, 0, 0.4202], ["Pd", "4i", 0.1546, 0, 0.9114], ["Pd", "4i", 0.333, 0, 0.7966], ["Pd", "4i", 0.4777, 0, 0.2403], ["Bi", "4i", 0.3, 0, 0.3179], ["Se", "2a", 0, 0, 0]], "relaxed_in": "r²SCAN", "starting_structure": "a calculated one from the Alexandria database"}, "ground_state": {"method": "r²SCAN", "program": "our DFT code", "energy_above_hull_meV_per_atom": 58, "magnetic_order": "none"}, "notes_on_the_results": {"notes": ["Within 1.5 eV of the Fermi level the density of states, per eV and atom and averaged over about 0.1 eV, is highest (1.88) at −1.30 eV. Within 1.5 eV of the Fermi level it is lowest (0.30) at the upper end of that range."]}, "run_times": {"this_property": ["Our DFT code, r²SCAN single point with density of states (11 atoms, 448 k-points, 2,700-point k-mesh for the density of states): 2.4 min on 16 vCPUs (Intel Xeon)."]}}